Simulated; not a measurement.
{"formula": "ZrO2", "space_group": "P2_1/c", "property": "a dopant's or impurity's charge states, levels and formation energy", "of": {"defect": "interstitial Na"}, "series": ["Guests between the atoms in ZrO2 (P2_1/c)", "Na between the atoms in different crystals"], "results": {"r²SCAN": {"method": {"name": "r²SCAN supercell at one k-point, searched from several starting structures in PBEsol, corrected for its size, and set against HSE06's band edges, with the energies of the states that are stable or nearly so from a larger supercell of 144 atoms", "program": "VASP 6.6.1 for the supercells and the alignment of the band edges, and our DFT code for the host's permittivities, gap in HSE06 and competing phases, with our own scripts for the search, the relaxations and the size correction", "known_error": "As it's run here, against 10 measured levels of interstitials (all in Si or Ge), this method was 0.08 eV off on average, or 7% of the gap (18% at worst), where guessing mid-gap is 27% off. Any that it didn't find in the gap (2) count as at its edge. That passed our mark. The tests of the method as it's run here weren't blind: the calculation, and our rules for which values count, were refined after results on those cases had been seen, though nothing was fitted to them. Formation energies were checked only for 8 interstitial 3d metals in Si, and were 0.43 eV (16%) from measured ones on average, and mostly too low.", "formation_energies": "They are VASP's, all raised by 0.02 eV, which is our DFT code's difference from it on single points at a charge of +1, each with its own elements. That is because VASP's PAW files here are lighter."}, "values": {"host_band_gap_in_HSE06_eV": 5.21, "stable_charges": [1, 0], "further_charges_may_be_stable": true, "transition_levels": [{"charges": "+1/0", "rests_on": "the carrier's orbital in the distorted cell without it, which avoids self-interaction", "above_valence_band_eV": 4.69, "below_conduction_band_eV": 0.51, "kind": "electron localised at the defect"}], "formation_energy_with_fermi_level_at_valence_band_top_eV": {"+1": -1.83, "0": 2.86}, "formation_energy_with_fermi_level_in_mid_gap_eV": 0.77, "growth_for_these_energies": {"favours_the_defect": "most", "chemical_potentials_from_elements_at_0_K_eV": {"Na": -0.1}, "in_equilibrium_with": ["solid Na₂ZrO₃ from the Materials Project", "solid ZrO (structure by analogy)"]}, "unpaired_electrons": {"+1": 0, "0": 1}, "capture_of_a_carrier": {"charge_before": 0, "captures": "hole", "zero_phonon_line_eV": 4.69, "relaxation_energy_eV": 0.77, "mean_phonon_energy_meV": 68, "huang_rhys_factor": 11.4, "classical_barrier_to_nonradiative_capture_eV": 4.97, "emission_peak_if_radiative_eV": 3.92, "emission_width_at_300_K_eV": 0.58}}, "bader_charges": {"method": "Bader's partition of r²SCAN's density in our DFT code, on VASP's structures and spins, in units of e. They are usually much smaller than formal charges.", "by_the_cell's_charge": {"+1": {"guest": 0.82, "nearest_neighbours": [{"element": "Zr", "count": 1, "mean_charge": 2.65, "in_the_perfect_crystal": 2.69}, {"element": "O", "count": 5, "mean_charge": -1.36, "in_the_perfect_crystal": -1.33}]}}}, "second_code": {"method": "Our DFT code repeated the stable states in r²SCAN as single points on VASP's structures and spins, with its own PAW files and its own energies of the elements. It then searched each for a lower electronic state, with the spin free and the atoms held. The structures, the band edges, any change in a larger supercell and any hydrogen-like estimate are taken from the first calculation, so those aren't checked. For a localised carrier only the closed shell at its structure was repeated, since its energy is taken from that.", "levels_above_valence_band": {"(+1/0)": {"VASP_eV": 4.69, "dft_eV": 4.7, "difference_as_percent_of_the_gap": 0.1}}, "formation_energy_from_the_elements_in_mid_gap": {"VASP_eV": 0.65, "dft_eV": 0.67, "difference_as_percent": 3.4}, "search_by_charge": {"+1": "It found no state more than 0.05 eV lower."}}}, "HSE06": {"method": {"name": "HSE06 supercell at one k-point, with the atoms relaxed from where r²SCAN left them after a search in PBEsol, and also from where the other hybrid did, and corrected for its size, with r²SCAN's changes of energy in a larger supercell of 144 atoms", "program": "Our DFT code, after the semilocal runs in VASP 6.6.1, with our own scripts for the search, the relaxations and the size correction", "known_error": "As it's run here, against 9 measured levels of interstitials (all in Si or Ge), this method was 0.13 eV off on average, or 12% of the gap (28% at worst), where guessing mid-gap is 26% off. Any that it didn't find in the gap (2) count as at its edge. That missed our pass mark, since it lacked over a fifth of the levels. It gave no value for 1 more. The tests of the method as it's run here weren't blind: the calculation, and our rules for which values count, were refined after results on those cases had been seen, though nothing was fitted to them."}, "values": {"host_band_gap_eV": 5.29, "stable_charges": [1, 0], "further_charges_may_be_stable": true, "transition_levels": [{"charges": "+1/0", "above_valence_band_eV": 5.01, "below_conduction_band_eV": 0.28}], "capture_of_a_carrier": {"charge_before": 0, "captures": "hole", "zero_phonon_line_eV": 5.01, "relaxation_energy_eV": 0.86, "mean_phonon_energy_meV": 67, "huang_rhys_factor": 12.7, "classical_barrier_to_nonradiative_capture_eV": 5.01, "emission_peak_if_radiative_eV": 4.15, "emission_width_at_300_K_eV": 0.61}}}, "DD-RSH-CAM": {"method": {"name": "DD-RSH-CAM supercell at one k-point, with the atoms relaxed from where r²SCAN left them after a search in PBEsol, and corrected for its size, with r²SCAN's changes of energy in a larger supercell of 144 atoms", "program": "Our DFT code, after the semilocal runs in VASP 6.6.1, with our own scripts for the search, the relaxations and the size correction", "known_error": "As it's run here, against 9 measured levels of interstitials (all in Si or Ge), this method was 0.23 eV off on average, or 20% of the gap (54% at worst), and mostly too high, where guessing mid-gap is 26% off. Any that it didn't find in the gap (2) count as at its edge. That missed our pass mark, since it lacked over a fifth of the levels. It gave no value for 1 more. The tests of the method as it's run here weren't blind: the calculation, and our rules for which values count, were refined after results on those cases had been seen, though nothing was fitted to them."}, "values": {"host_band_gap_eV": 6.33, "stable_charges": [1, 0], "further_charges_may_be_stable": true, "transition_levels": [{"charges": "+1/0", "above_valence_band_eV": 5.71, "below_conduction_band_eV": 0.62}], "capture_of_a_carrier": {"charge_before": 0, "captures": "hole", "zero_phonon_line_eV": 5.71, "relaxation_energy_eV": 0.82, "mean_phonon_energy_meV": 71, "huang_rhys_factor": 11.6, "classical_barrier_to_nonradiative_capture_eV": 7.33, "emission_peak_if_radiative_eV": 4.89, "emission_width_at_300_K_eV": 0.6}}}}, "agreement": "The functionals r²SCAN, HSE06 and DD-RSH-CAM agree that this defect can turn positive (a donor level), and that it is stable at a charge of +1 and 0. A level counts here however deep it is, and needn't dope the crystal. Further charges may be stable in each. The one level that can be compared is (+1/0): r²SCAN, HSE06 and DD-RSH-CAM put it 90%, 95% and 90% of the way up their gaps, and differ by 5% of the gap. These results aren't independent: the hybrids start from r²SCAN's structures and spins, or from each other's, and try no other charge, and r²SCAN takes HSE06's band edges.", "formation_energy_from_the_elements_in_mid_gap": {"about": "The guest comes from its element at 0 K, and any atom that it replaces returns to its own, so no compound limits their chemical potentials. The Fermi level is in the middle of HSE06's gap, and each method has its own lowest charge there. The elements have r²SCAN's structures and magnetic orders in each method, but for weak moments and moves worth under 0.05 eV, and any change that r²SCAN found in a larger supercell is added in each. Unless it's noted otherwise, the r²SCAN and rev-vdW-DF2 values are VASP's, shifted by our DFT code's difference from it on single points in r²SCAN. The HSE06 value comes from the same code and supercells as its levels, with no dispersion forces. The rev-vdW-DF2 value comes from single points in VASP on r²SCAN's structures and spins, at each charge within 0.5 eV of the lowest in r²SCAN. HSE06's and rev-vdW-DF2's formation energies haven't been checked against measurements.", "r²SCAN": {"program": "VASP, shifted towards our DFT code", "charge": 1, "energy_eV": 0.67}, "HSE06": {"program": "our DFT code", "charge": 1, "energy_eV": 0.86, "by_charge_with_fermi_level_at_valence_band_top_eV": {"+1": -1.78, "0": 3.23}}, "rev-vdW-DF2": {"program": "VASP, shifted towards our DFT code", "charge": 1, "energy_eV": 0.88}, "agreement": {"on_the_sign": "they agree", "spread_eV": 0.21, "spread_as_percent_of_the_mean_size": 26}}, "explaining_quantities": {"about": "These are for the first supercell, and the charges that came out stable, except those whose energy is only an estimate. Each functional relaxes from the last one's structure, and stops once it's predicted to gain under 8 meV more (16 in r²SCAN, after its first step), so distances may be a few hundredths of an Å off its own minimum, or still the last one's. One k-point can split bonds that should be equal, by as much as 6% for a soft centre in a narrow gap, and so a splitting of that size doesn't show a real distortion. A guest's move off its site may be false too. Orbitals are Kohn–Sham ones at the supercell's one k-point, which misses the band edges, and count from that functional's own valence-band top with no correction for the cell's charge, so they aren't transition levels. The nearest atoms needn't all be bonded.", "host_band_edges_on_r²SCAN's_structure_with_the_mean_potentials_aligned": {"r²SCAN": {"valence_band_top_eV": 0.0, "conduction_band_bottom_eV": 4.15}, "HSE06": {"valence_band_top_eV": -0.7, "conduction_band_bottom_eV": 4.51}}, "host_static_permittivity_in_r²SCAN_principal_values": [16.5, 21.0, 22.8], "r²SCAN": {"moments_and_shares": "within VASP's atomic spheres", "by_charge": {"+1": {"no_atom_moved_in_this_functional": true, "nearest_atoms_Å": {"O": [2.04, 2.05, 2.15, 2.22, 2.26], "Zr": [2.46]}, "largest_move_of_a_host_atom_Å": 0.25, "the_cell's_moment_μB": 0, "highest_filled_orbital": {"eV": -0.08, "percent_on_the_guest": 0}, "lowest_empty_orbital": {"eV": 4.27, "percent_on_the_guest": 0}}, "0": {"nearest_atoms_Å": {"O": [2.07, 2.07, 2.18, 2.2, 2.2], "Zr": [2.47]}, "largest_move_of_a_host_atom_Å": 0.33, "percent_of_the_trapped_carrier_on_the_guest": 0}}}, "HSE06": {"moments_and_shares": "Hirshfeld's and Voronoi's, in our DFT code", "by_charge": {"+1": {"nearest_atoms_Å": {"O": [2.04, 2.06, 2.17, 2.22, 2.27], "Zr": [2.45]}, "largest_move_of_a_host_atom_Å": 0.25, "the_cell's_moment_μB": 0, "highest_filled_orbital": {"eV": -0.09, "percent_on_the_guest": 0}, "lowest_empty_orbital": {"eV": 5.42, "percent_on_the_guest": 1}}, "0": {"nearest_atoms_Å": {"O": [2.05, 2.08, 2.19, 2.19, 2.22], "Zr": [2.47]}, "largest_move_of_a_host_atom_Å": 0.34, "the_cell's_moment_μB": 1, "moment_on_the_guest_μB": 0.01, "highest_filled_orbital": {"eV": 4.35, "percent_on_the_guest": 1}, "lowest_empty_orbital": {"eV": 5.41, "percent_on_the_guest": 1}}}}, "DD-RSH-CAM": {"moments_and_shares": "Hirshfeld's and Voronoi's, in our DFT code", "by_charge": {"+1": {"nearest_atoms_Å": {"O": [2.03, 2.05, 2.16, 2.2, 2.29], "Zr": [2.45]}, "largest_move_of_a_host_atom_Å": 0.26, "the_cell's_moment_μB": 0, "highest_filled_orbital": {"eV": -0.1, "percent_on_the_guest": 0}, "lowest_empty_orbital": {"eV": 6.44, "percent_on_the_guest": 1}}, "0": {"nearest_atoms_Å": {"O": [2.04, 2.07, 2.16, 2.2, 2.26], "Zr": [2.46]}, "largest_move_of_a_host_atom_Å": 0.31, "the_cell's_moment_μB": 1, "moment_on_the_guest_μB": 0.01, "highest_filled_orbital": {"eV": 4.81, "percent_on_the_guest": 1}, "lowest_empty_orbital": {"eV": 6.45, "percent_on_the_guest": 1}}}}}, "structure": {"host": {"relaxed_in": "r²SCAN", "relaxed_by": "our DFT code", "cell": {"a": 5.153, "b": 5.225, "c": 5.33, "beta": 99.41}, "sites": [["Zr", "4e", 0.2239, 0.0421, 0.2903], ["O", "4e", 0.0504, 0.7427, 0.5221], ["O", "4e", 0.4311, 0.167, 0.6554]], "starting_structure": "a measured one from the Crystallography Open Database"}, "defect_in_r²SCAN": {"supercell_vectors_Å": [[6.014, -5.225, -5.27], [6.014, 5.225, -5.27], [3.43, 0.0, 10.51]], "the_16_nearest_atoms_from_the_guest_by_charge_Å": {"+1": [["O", 1.11, 1.6, -0.61], ["O", 0.55, -1.17, -1.58], ["O", -1.83, 1.04, 0.47], ["O", -0.01, -1.92, 1.13], ["O", 0.53, 0.65, 2.09], ["Zr", -1.3, -0.47, 2.03], ["Zr", 2.34, 0.0, -1.34], ["O", -2.3, -1.47, 0.22], ["O", -1.34, 1.1, -2.15], ["Zr", -0.76, -2.67, -0.81], ["Zr", -0.73, 2.68, -0.84], ["Zr", 1.77, 2.19, 1.4], ["O", 2.85, -1.46, 0.16], ["Zr", -2.99, 0.01, -1.21], ["O", -1.85, -1.56, -2.42], ["O", 0.05, 3.27, 1.09]], "0": [["O", 1.08, 1.63, -0.67], ["O", 0.54, -1.12, -1.66], ["O", -1.85, 1.09, 0.36], ["O", 0.0, -1.94, 1.04], ["O", 0.55, 0.66, 2.03], ["Zr", -1.38, -0.47, 1.99], ["Zr", 2.32, 0.04, -1.42], ["O", -2.32, -1.44, 0.13], ["O", -1.35, 1.14, -2.26], ["Zr", -0.74, -2.64, -0.88], ["Zr", -0.74, 2.71, -0.91], ["Zr", 1.76, 2.21, 1.34], ["O", 2.84, -1.43, 0.08], ["Zr", -2.99, 0.04, -1.29], ["O", 0.02, 3.27, 1.03], ["O", -1.86, -1.53, -2.5]]}}}, "notes": {"on all the methods": ["Charges from +1 to −1 were calculated, in a supercell of 72 atoms whose images lie 9.6 Å apart. There, at one mean-value k-point, away from Γ, VASP relaxed 19 defect structures with PBEsol, and then, with r²SCAN, the best at each charge that the defect held. A relaxation stops, often at its first step in the second functional, once it is predicted to gain under 4 meV more in the first or 8 meV in the second (16 after its first step), and that gain is counted. One that runs out of steps may have up to 50 meV left. The size correction (after Kumagai and Oba) uses a static permittivity of 17 to 23 by axis. Of the structures in PBEsol, 4 began from random places, at a charge of +1. Where PBEsol left other forms near the best there, the lowest few were relaxed in r²SCAN too. That stage found no clearly lower state that is counted.", "Only its likeliest places and some random ones were calculated, so a lower one may have been missed.", "A guest that takes a host atom's site, and leaves that atom between the others, can count as this defect too, but the search often misses such forms. The values aren't compared with those of the two as separate defects, which may cost less.", "Only the nearest neighbours are listed, so longer bonds may be left out.", "Every value leaves out spin–orbit coupling, which in r²SCAN hardly changes the host's gap.", "The host was relaxed with its symmetry kept. On a coarser k-mesh that both codes took, VASP's gap with the supercell's PAW files differs from our DFT code's in HSE06 by +0.003 eV (+0.1%), and in DD-RSH-CAM by +0.014 eV (+0.2%).", "DD-RSH-CAM's share of exact exchange comes from the electronic permittivity in r²SCAN, and wasn't made self-consistent. Fitted to the screening in the random-phase approximation on r²SCAN's bands, its inverse range is 1.47 Å⁻¹.", "The search can still miss a lower structure. In 91 settled defects of a random sample, twelve further random starting structures at each charge that they held lowered the least energy at some Fermi level by over 0.1 eV in 11, in r²SCAN's first supercell. The median of those falls was 0.4 eV (17% of the gap), and the largest 1.9 eV. Counting unstable charges too, 27 of 424 states fell by over 0.1 eV. This record's values include no such further random structures.", "To scale any error here, 0.1 eV is 1.9% of this crystal's gap in HSE06. The tests and other runs of ours that the methods' notes cite mostly used earlier builds of the programs."], "on r²SCAN": ["Aligned by the mean electrostatic potential, HSE06's valence-band top lies 0.70 eV below r²SCAN's, and its conduction-band bottom 0.36 eV above r²SCAN's, whose gap is 4.15 eV with the supercell's settings. Unless it is said below, a deep level stays put while those edges move, so its depth changes by that edge's shift.", "With r²SCAN, VASP also relaxed the states that are stable or nearly so in a larger supercell, of 144 atoms whose images lie 12.5 Å apart, and corrected them likewise. That changed their energies by −0.02 eV at +1 and +0.02 eV at 0 with the electron trapped. The results include those changes, while the structures and the relaxation that follows a capture are the first cell's. Any other charge takes the change of the nearest one that was repeated without a trapped carrier. Counting from the valence-band top, the first cell alone gave (+1/0) at 4.66 eV.", "At the level (+1/0) the electron is localised on a single Zr (one with 7 O neighbours). Its energy is taken from the orbital that it fills, in the distorted cell with that orbital empty, since r²SCAN would spread it out, and moves with the conduction-band bottom from r²SCAN to HSE06. It isn't known whether the defect can turn negative, since no starting structure put a second electron into the first one's distortion.", "At a charge of +1, it has 5 O at 2.04 to 2.26 Å and 1 Zr at 2.46 Å. At a charge of 0 the defect has the localised electron. 51% of its orbital is on one Zr, with 19% in all on two more Zr nearby. The first Zr's 7 bonds to O, of 2.07 to 2.30 Å, lengthen by between 0.00 and 0.09 Å.", "From its element at 0 K, whatever else that would form, it costs 0.10 eV less.", "At a charge of 0 the defect can capture a hole from the valence-band top, which frees 4.69 eV. The atoms then move, by 1.6 amu^½ Å in mass-weighted distance, and give 0.77 eV to phonons, so the emission peaks at 3.92 eV. Of that relaxation, 0.31 eV is the correction for the cell's size, mostly for the ions' polarisation beyond it. The motion and its forces are only those within the cell. By the forces that set off that motion, the phonons' mean energy is 68 meV, and so the Huang–Rhys factor is 11. That makes the band 0.54 eV wide at half its height in the cold, and 0.58 eV at 300 K. The two states' parabolas cross 5.0 eV up, which is the classical barrier to capture without light. Any error in HSE06's gap passes into these energies. Stiff modes rule the phonons' mean energy, so the Huang–Rhys factor is a lower bound. The hole is taken from its band's edge, though by this method it first traps itself in this crystal, by 0.38 eV, which would lower the zero-phonon line by as much. In our tests of an earlier version of this method in GaN, emission peaks were 0.15 to 0.9 eV too low, or 4 to 26% of its gap.", "O₂ is taken as no richer than at 1000 K and 1 bar, and all else is at 0 K. With the Fermi level less than 1.83 eV above the valence-band top its energy is below zero, so it would form until it had pushed the Fermi level back.", "HSE06 often makes so wide a gap too narrow, by a few tenths of an eV or, in the widest, by over 2 eV, so levels may lie further from one edge or both than is given, and one just inside the true gap may be missed. The edges' error also passes into the formation energies of charged states, and of those with a shallow or localised carrier.", "The chemical potentials rest on energies at 0 K in r²SCAN, by our DFT code, of the elements, the host and any competing phases, each relaxed within its symmetry and searched for lower magnetic states in small cells. Those phases were picked from lists of known and predicted crystals by earlier calculations and learned potentials' estimates, so one may have been missed. Unmeasured cells that seem to be only the host with a little of the guest weren't counted.", "The potentials depend on a compound of which our lists have no measured structure. If it isn't really so stable, the defect would usually cost less."], "on HSE06": ["Our DFT code then relaxed the perfect cell and four of the defect's structures in HSE06, on the same lattice. The perfect cell's atoms moved by up to 0.01 Å, which gained 0.04 eV, and the defect's structures were given the same moves beforehand. The valence-band top and the gap of 5.29 eV are HSE06's by our DFT code for the crystal's own cell, whose atoms were relaxed likewise, but on a k-mesh and with its symmetry kept. That widened the gap by 0.08 eV.", "At each structure's end our DFT code searched for a lower electronic state, with the net spin free. The atoms were held in that search, so it can miss a state that is lower only once they have moved. For the states that count it found none more than 0.03 eV lower.", "At a charge of 0 the defect was also relaxed from the structure and spin that it has in DD-RSH-CAM, which gave no clearly lower state that it holds tightly.", "With r²SCAN, VASP also relaxed the states that are stable or nearly so in a larger supercell, of 144 atoms whose images lie 12.5 Å apart, and corrected them likewise. That changed their energies by −0.02 eV at +1 and +0.02 eV at 0. HSE06 wasn't run in that cell, and its energies at those charges are given the same changes. Any other charge takes the change of the nearest one that was repeated without a trapped carrier. Where its own electron is spread and not trapped, that state takes the change of the one without it.", "As the Fermi level rises through the gap, the defect's charge goes from +1 to 0. (+1/0) lies 5.01 eV above the valence-band top and 0.28 eV below the conduction-band bottom. No negative state was found to be stable in the gap (but no starting structure put a second electron into the first one's distortion).", "Counting from the valence-band top, the study from r²SCAN's energies, in HSE06's gap of 5.21 eV on r²SCAN's structure, has (+1/0) at 4.69 eV. That study's energy at a charge of 0 isn't plain r²SCAN's, whose self-interaction tends to spread a carrier. The trapped electron's energy is taken from its orbital, as calculated in the same structure without that carrier.", "At a charge of +1, it has 5 O at 2.04 to 2.27 Å and 1 Zr at 2.45 Å. At a charge of 0, with one unpaired electron and 43% of the atoms' spin on one Zr, it has 5 O at 2.05 to 2.22 Å and 1 Zr at 2.47 Å.", "The defect's own relaxation in HSE06 gained 0.01 eV at +1 and 0.01 eV at 0. With self-interaction taken out, the study in r²SCAN traps an electron 0.51 eV from the conduction-band bottom, at a charge of 0. Methods can differ by half an eV or more on such a carrier, even on one structure.", "At a charge of 0 the defect can capture a hole from the valence-band top, which frees 5.01 eV. The atoms then move, by 1.6 amu^½ Å in mass-weighted distance, and give 0.86 eV to phonons, so the emission peaks at 4.15 eV. Of that relaxation, 0.30 eV is the correction for the cell's size, mostly for the ions' polarisation beyond it. The motion and its forces are only those within the cell. By the forces that set off that motion, the phonons' mean energy is 67 meV, and so the Huang–Rhys factor is 13. That makes the band 0.57 eV wide at half its height in the cold, and 0.61 eV at 300 K. The two states' parabolas cross 5.0 eV up, which is the classical barrier to capture without light. Any error in HSE06's gap passes into these energies. Stiff modes rule the phonons' mean energy, so the Huang–Rhys factor is a lower bound. This hybrid's light, as it's calculated here, wasn't checked against measurement.", "HSE06 often makes so wide a gap too narrow, by a few tenths of an eV or, in the widest, by over 2 eV, so levels may lie further from one edge or both than is given, and one just inside the true gap may be missed."], "on DD-RSH-CAM": ["Our DFT code then relaxed the perfect cell and three of the defect's structures in DD-RSH-CAM, on the same lattice. The perfect cell's atoms moved by up to 0.06 Å, which gained 0.17 eV, and the defect's structures were given the same moves beforehand. The valence-band top and the gap of 6.33 eV are DD-RSH-CAM's by our DFT code for the crystal's own cell, whose atoms were relaxed likewise, but on a k-mesh and with its symmetry kept. That widened the gap by 0.17 eV. DD-RSH-CAM's share of exact exchange falls from 100% at short range to 21% at long range, which is the inverse of the crystal's electronic permittivity, and is half way between at 0.3 Å. Where a band edge is made of d levels whose shell isn't full, DD-RSH-CAM's gap can be far too wide: by 1 to 3 eV in the monoxides from MnO to NiO (Liu et al., 2020, J. Phys.: Condens. Matter 32, 015502). In our tests it is 0.7 eV too wide in TiO₂, whose shell is empty, and in LiCoO₂, whose cobalt has no moment, it is 6.5 eV where HSE06 gives 4.2.", "At each structure's end our DFT code searched for a lower electronic state, with the net spin free. The atoms were held in that search, so it can miss a state that is lower only once they have moved. For the states that count it found none more than 0.03 eV lower.", "With r²SCAN, VASP also relaxed the states that are stable or nearly so in a larger supercell, of 144 atoms whose images lie 12.5 Å apart, and corrected them likewise. That changed their energies by −0.02 eV at +1 and +0.02 eV at 0. DD-RSH-CAM wasn't run in that cell, and its energies at those charges are given the same changes. Any other charge takes the change of the nearest one that was repeated without a trapped carrier. Where its own electron is spread and not trapped, that state takes the change of the one without it.", "As the Fermi level rises through the gap, the defect's charge goes from +1 to 0. (+1/0) lies 5.71 eV above the valence-band top and 0.62 eV below the conduction-band bottom. No negative state was found to be stable in the gap (but no starting structure put a second electron into the first one's distortion).", "Counting from the valence-band top, the study from r²SCAN's energies, in HSE06's gap of 5.2 eV, has (+1/0) at 4.69 eV. That puts (+1/0) 0.51 eV below HSE06's conduction-band bottom. That study's energy at a charge of 0 isn't plain r²SCAN's, whose self-interaction tends to spread a carrier. The trapped electron's energy is taken from its orbital, as calculated in the same structure without that carrier.", "At a charge of +1, it has 5 O at 2.03 to 2.29 Å and 1 Zr at 2.45 Å. At a charge of 0, with one unpaired electron and 45% of the atoms' spin on one Zr, it has 5 O at 2.04 to 2.26 Å and 1 Zr at 2.46 Å.", "The defect's own relaxation in DD-RSH-CAM gained 0.04 eV at +1 and 0.28 eV at 0. With self-interaction taken out, the study in r²SCAN traps an electron 0.51 eV from the conduction-band bottom, at a charge of 0. Methods can differ by half an eV or more on such a carrier, even on one structure.", "At a charge of 0 the defect can capture a hole from the valence-band top, which frees 5.71 eV. The atoms then move, by 1.5 amu^½ Å in mass-weighted distance, and give 0.82 eV to phonons, so the emission peaks at 4.89 eV. Of that relaxation, 0.30 eV is the correction for the cell's size, mostly for the ions' polarisation beyond it. The motion and its forces are only those within the cell. By the forces that set off that motion, the phonons' mean energy is 71 meV, and so the Huang–Rhys factor is 12. That makes the band 0.57 eV wide at half its height in the cold, and 0.60 eV at 300 K. The two states' parabolas cross 7.3 eV up, which is the classical barrier to capture without light. Any error in DD-RSH-CAM's gap passes into these energies. Stiff modes rule the phonons' mean energy, so the Huang–Rhys factor is a lower bound. This hybrid's light, as it's calculated here, wasn't checked against measurement."]}, "run_times": ["HSE06 single point, with a search for lower states, in our DFT code, 2 runs (72 to 73 atoms): 17 to 19 s each on one H200.", "HSE06 relaxation, with a search for lower states, in our DFT code, 5 runs (72 to 73 atoms): 11 to 41 s each on one H200.", "HSE06 band edges of the host in our DFT code (12 atoms): 12 s on 16 vCPUs (AMD EPYC).", "HSE06 relaxation of the host's own cell in our DFT code (12 atoms): 41 s on 8 vCPUs (AMD EPYC).", "HSE06 band edges of the host in our DFT code (12 atoms): 31 s on 8 vCPUs (Intel Xeon).", "DD-RSH-CAM single point, with a search for lower states, in our DFT code, 2 runs (72 to 73 atoms): 15 to 23 s each on one H200.", "DD-RSH-CAM relaxation, with a search for lower states, in our DFT code, 4 runs (72 to 73 atoms): 17 to 52 s each on one H200.", "DD-RSH-CAM band edges of the host in our DFT code (12 atoms): 20 s on 16 vCPUs (AMD EPYC).", "DD-RSH-CAM relaxation of the host's own cell in our DFT code (12 atoms): 230 s on 8 vCPUs (Intel Xeon).", "DD-RSH-CAM band edges of the host in our DFT code (12 atoms): 51 s on 8 vCPUs (AMD EPYC).", "DD-RSH-CAM relaxation, with a search for lower states, in our DFT code (73 atoms): 616 s on 8 vCPUs (AMD EPYC).", "HSE06 single point of a reference in our DFT code (1 atoms): 18 s on 8 vCPUs (AMD EPYC).", "r²SCAN single point, with a search for lower states, in our DFT code, 3 runs (72 to 73 atoms): 60 to 62 s each on 8 vCPUs (AMD EPYC).", "r²SCAN single point of a reference in our DFT code (1 atoms): 4 s on 8 vCPUs (AMD EPYC)."]}